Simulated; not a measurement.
{"formula": "InGaTe3", "space_group": "Cc", "property": "piezoelectric response", "method": {"name": "r²SCAN+rVV10, from the Berry phases and stresses of strained cells, the Born charges and the vibrations at Γ, at 0 K, with the response to a field in r²SCAN", "program": "dft", "known_error": "In our tests of r²SCAN on three crystals like wurtzite, d₃₃ was 2 to 20% from the measured one, and a soft crystal's coefficients, or those whose electrons' and atoms' parts largely cancel, can be much further off."}, "notes": ["The coefficients are the independent ones of one domain, in Voigt's notation, with x along a and y in the plane of a and b. e is for a held strain, and d for a free crystal. Both change sign in the inverted crystal.", "The values leave out spin–orbit coupling.", "The remaining notes are on the crystal's structure and ground state.", "Without spin–orbit coupling, a narrow gap in r²SCAN+rVV10 of a compound of Sb, Te, Hg or Tl can be too wide as well as too narrow.", "With spin–orbit coupling a gap in r²SCAN+rVV10 is usually too narrow, so it needn't be nearer the real one than the gap without."], "caution": "Some of these results are doubtful; see the notes after them.", "values": {"largest_longitudinal_e_C_per_m2": 0.24, "largest_longitudinal_d_pC_per_N": 5.1, "largest_shear_d_pC_per_N": 12.2, "size_of_hydrostatic_d_pC_per_N": 2.1, "largest_longitudinal_g_mV_m_per_N": 46.4, "largest_thickness_coupling_k2_percent": 0.9, "largest_shear_thickness_coupling_k2_percent": 1.0, "largest_clamped_film_e31f_C_per_m2": 0.2, "largest_harvesting_figure_GPa": 0.35, "e_C_per_m2": {"e11": -0.19, "e12": 0.1, "e13": 0.01, "e15": -0.1, "e24": 0.06, "e26": 0.08, "e31": -0.09, "e32": -0.08, "e33": 0.02, "e35": 0.02}, "d_pC_per_N": {"d11": -4.4, "d12": 3.0, "d13": 1.0, "d15": -3.4, "d24": 9.6, "d26": 7.5, "d31": -1.9, "d32": -1.1, "d33": 0.9, "d35": 1.7}, "elastic_constants_GPa": {"C11": 53.2, "C12": 16.7, "C13": 16.0, "C22": 48.3, "C23": 9.6, "C33": 65.8, "C44": 10.4, "C55": 17.1, "C66": 17.2, "C15": 7.5, "C25": -4.9, "C35": 3.6, "C46": -5.4}}, "structure": {"cell": {"a": 7.439, "b": 12.891, "c": 7.454, "beta": 110.14}, "sites": [["In", "4a", 0, 0.0895, 0], ["Ga", "4a", 0.0264, 0.2515, 0.5003], ["Te", "4a", 0.1097, 0.4162, 0.3521], ["Te", "4a", 0.1444, 0.2715, 0.8813], ["Te", "4a", 0.18, 0.085, 0.4014]], "relaxed_in": "r²SCAN+rVV10", "starting_structure": "a calculated one, made by putting other elements into a structure from the Materials Project or the Crystallography Open Database and relaxing it with the learned potential PET-OMat"}, "ground_state": {"method": "r²SCAN+rVV10", "program": "dft", "energy_above_hull_meV_per_atom": 3, "magnetic_order": "none"}, "notes_on_the_results": {"notes": ["The longitudinal e is largest in size along (x, y, z) = (0.95, 0.00, 0.31), at −0.24 C/m². Of that, +0.41 comes from the electrons with the atoms held, and −0.65 from the atoms' shifts, to which the vibration at 187 cm⁻¹ (55% In and 42% Te, by kinetic energy) gives −0.41.", "A plate's most nearly longitudinal thickness vibration has a coupling k² of up to 0.9%, with the plate's normal along (x, y, z) = (0.97, 0.00, 0.24). Along it, the static permittivity with the cell held is 12.2, and the stiffness against stretching is 60 GPa. A shear thickness vibration's k² is up to 1.0%, with the normal along b. Its motion is along (x, y, z) = (0.48, 0.00, 0.88), with an e of 0.09 C/m² in size and a stiffness at zero field of 7.4 GPa. The static permittivity along that normal is 12.3.", "In a film that its substrate holds in the plane, the transverse coefficient e₃₁,f, which is the charge on its faces for a stretch in the plane, is up to 0.20 C/m² in size, with the film's normal along (x, y, z) = (0.38, 0.92, 0.13). With that normal, e₃₁,f is −0.20 C/m² for a stretch along (x, y, z) = (0.83, −0.40, 0.38), against −0.01 for one across that. Of the −0.20, +0.26 comes from the electrons with the atoms held, and −0.46 from the atoms' shifts. The harvesting figure e₃₁,f²/ε is up to 0.35 GPa, with the normal along (x, y, z) = (0.38, 0.92, 0.13), where the film's relative permittivity is 12.3.", "In size, the largest longitudinal d is 5.1 pC/N, along (x, y, z) = (0.97, 0.00, 0.24). The largest voltage coefficient g of a plate with electrodes on its faces, which is d over the free crystal's permittivity, both along its normal, is 46.4 mV m/N, along (x, y, z) = (0.97, 0.00, 0.24). The largest shear coefficient of any cut is 12.2 pC/N in size, with the field along b, and the shear in a plane that contains the field. The hydrostatic coefficient, which is the polarisation that an equal pressure on all sides gives, is 2.1 pC/N in size.", "A run warned that its k-mesh is coarse for the Berry phase, since the states at two neighbouring points overlap by only 0.78. So e and the figures that follow from it may be off, by an amount that we haven't tested."]}, "run_times": {"this_property": ["r²SCAN+rVV10 finite-difference Γ-point phonons with their ground state (10 atoms, 80 k-points): 3.0 min on 16 vCPUs (AMD EPYC).", "r²SCAN DFPT permittivity and Born charges with their ground state (10 atoms, 80 k-points, 7×7×7 k-mesh for the density and further k-points of its own for the field's response): 10 s on one H100 GPU.", "r²SCAN+rVV10 single point with Berry-phase polarisation, 9 runs (10 atoms, 5×5×5 k-mesh): 12 to 22 s each on 16 vCPUs (AMD EPYC), summing to 2.5 min.", "Together these used 88 vCPU-minutes and 10 s of an H100."]}}